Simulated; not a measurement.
{"formula": "HfNbCu2Sn4", "space_group": "P4mm", "property": "orbital make-up of the electronic states", "method": {"name": "r²SCAN, with Löwdin's projections of the states", "program": "our DFT code", "known_error": "In our tests on 61 crystals, our DFT code and VASP agreed within 0.05 eV on a centre and 1 point on a share nine times in ten, but another choice of orbitals often changes a share by 10 to 60% of itself, and typically moves a centre by 0.1 eV, or by 0.3 for an early metal's d and 0.7 for a metal's p."}, "notes": ["Our DFT code projects the states on free atoms' orbitals, made orthogonal by Löwdin's method, and our own script averages over energy, so counts and shares are approximate.", "A shell's centre is the mean energy of the middle 80% of its filled states, over all its element's atoms, and its marks are the means around their 10% and 90% points. Its count includes its share of the bonds, so a formally empty shell has one too.", "Energies are from the Fermi level, and states are counted down to −12 eV, or −17 for Hf 5d, Nb 4d, Sn 5s and Sn 5p. A shell may have gaps between its marks, so its centre is a mean and needn't be a level. Weight in a distant band can pull a mark far out, and the centre too.", "Densities of states are of both spins, and are converged to about 5%, except beside narrow peaks and in dips. Those at the Fermi level are averaged over about 0.1 eV, so beside a steep edge they take in its tail.", "The rest of the states lies in shells that aren't named, such as most elements' outer s, or in no orbital, as between the atoms. Most metals' empty p shells aren't projected on, so their neighbours' counts and shares take in part of that weight.", "These states are calculated without spin–orbit coupling, which would split Hf 5d and Sn 5p.", "The remaining notes are on the crystal's structure and ground state.", "r²SCAN puts grey tin, the reference for Sn, about 0.1 eV per atom too far below white tin, the metal (against the real difference in Mehl et al., arXiv:2010.07168). So a metal's formation energy can be about 0.1 eV too high for each Sn atom, as our fit to measured intermetallics also finds, with a wide scatter. That changes its energy above the hull only where elemental Sn is a competing phase."], "structure": {"cell": {"a": 4.086, "c": 9.198}, "sites": [["Hf", "1a", 0, 0, 0], ["Nb", "1b", 0.5, 0.5, 0.4878], ["Cu", "2c", 0.5, 0, 0.745], ["Sn", "1a", 0, 0, 0.5689], ["Sn", "1b", 0.5, 0.5, 0.9211], ["Sn", "2c", 0.5, 0, 0.2502]], "relaxed_in": "r²SCAN", "starting_structure": "a calculated one from the Open Quantum Materials Database"}, "values": {"filled_shells": {"Hf 5d": {"electrons_per_atom": 3.3, "centre_eV": -2.35, "lower_mark_eV": -6.8, "upper_mark_eV": -0.5}, "Nb 4d": {"electrons_per_atom": 4.5, "centre_eV": -2.16, "lower_mark_eV": -5.8, "upper_mark_eV": -0.5}, "Cu 3d": {"electrons_per_atom": 9.7, "centre_eV": -3.39, "lower_mark_eV": -4.3, "upper_mark_eV": -2.3}, "Sn 5s": {"electrons_per_atom": 1.3, "centre_eV": -8.03, "lower_mark_eV": -10.6, "upper_mark_eV": -3.3}, "Sn 5p": {"electrons_per_atom": 2.8, "centre_eV": -3.57, "lower_mark_eV": -7.6, "upper_mark_eV": -1.1}}, "states_at_the_fermi_level_per_eV_per_atom": 0.23, "mean_states_per_eV_per_atom_in_ranges_from_the_fermi_level": {"−1.5 to 0 eV": 0.46, "−0.3 to 0 eV": 0.28, "0 to 0.3 eV": 0.25, "0 to 1.5 eV": 0.43}, "shares_at_the_fermi_level_percent": {"Nb 4d": 38, "Hf 5d": 25, "Sn 5p": 23, "Cu 3d": 5, "Sn 5s": 2, "the rest": 6}, "states_at_the_fermi_level_per_eV_per_atom_of_its_element": {"Hf 5d": 0.47, "Nb 4d": 0.7, "Cu 3d": 0.049, "Sn 5s": 0.009, "Sn 5p": 0.11}}, "ground_state": {"method": "r²SCAN", "program": "our DFT code", "energy_above_hull_meV_per_atom": 56, "magnetic_order": "none"}, "notes_on_the_results": {"notes": ["Within 1.5 eV of the Fermi level the density of states, per eV and atom and averaged over about 0.1 eV, is highest (1.02) at +1.15 eV. It stays above half of that from +0.93 to +1.33 eV. Within 1.5 eV of the Fermi level it is lowest (0.22) at +0.10 eV."]}, "run_times": {"this_property": ["Our DFT code, r²SCAN single point with density of states (8 atoms, 324 k-points, 1,792-point k-mesh for the density of states): 30 s on 16 vCPUs (AMD EPYC)."]}}